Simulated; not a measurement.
{"material": "GaN with La on 4.17% of the cation sites, stress-free", "series": ["GaN with 2 X on cation sites, in a cell of 48 formula units, stress-free: the element X changes", "Wurtzites with 2 La on cation sites, in a cell of 48 formula units, stress-free: the host changes", "GaN with n La on cation sites, in a cell of 48 formula units, stress-free: the number n changes"], "method": "Plane-wave PAW DFT in our DFT code, with static nuclei, in a neutral periodic cell of 48 formula units, Ga46La2N48. Structures were searched with the learned potential PET-MAD, which also proposed the steps, and relaxed on r²SCAN+rVV10's forces at the k-point (¼, ¼, ¼). Values in r²SCAN, PBEsol and LDA are each relaxed again in that functional, on its own lattice, and HSE06's are single points on the r²SCAN+rVV10 structures. Energies, gaps and charges are taken on four k-points that include Γ, after a search for lower electronic states, which also tries spin in the main method, and in the others if the gap is narrow. A gap is between the last filled and the first empty level there, a defect's included. The smooth cutoff is centred at 570 eV, or 510 eV in HSE06. The cell's size and c/a are free, and it keeps its hexagonal or cubic shape. The cations are in one fixed quasi-random arrangement. Coordinations are Hoppe's effective ones, with their weighted bond lengths. The layered structure is the wurtzite's own cell, relaxed with each column's mean buckling held at zero, so it needn't be a minimum. Rock salt and zinc blende have a quasi-random arrangement of their own. Two cells' levels are lined up by the mean electrostatic potential at their N atoms. There is no vibrational, surface or interface energy.", "known_errors": ["The checks against measurements give mean differences, for r²SCAN+rVV10 unless another method is named. Our marks were set beforehand. A value's is in brackets, and changes between compositions or stresses have to be within 50% of their size, with 80% going the right way.", "The lattice constant a, against AlScN and GaScN films: 0.8% off on 13 values (mark 1%); the changes are 31% off; 9 of 9 go the right way. This met our marks.", "The ratio c/a, against AlScN, AlBN, GaScN and ZnMgO films: 0.9% off on 20 values (mark 1.5%); the changes are 33% off; 12 of 12 go the right way. This met our marks.", "The HSE06 gap, against AlScN, AlBN, AlYN and ZnMgO films: 12% off on 13 values (mark 10%); the changes are 39% off; 7 of 8 go the right way. This missed our marks.", "The dopant's share past which rock salt is lower than wurtzite, against where it first appears in films: 33% off on 4 values (mark 25%). This missed our marks. It's 49% against 35 to 40% in AlScN, 37% against 58% in ZnMgO, and 19% against 30% in AlCrN.", "Other dopants weren't checked, nor the effects of vacancies or strain.", "VASP's r²SCAN+rVV10 differs by 1% on 7 energies (of 339 meV per formula unit on average).", "In undoped crystals, on 33 energies (of 350 meV per formula unit on average), the differences from the RPA are 3% for r²SCAN+rVV10, 5% for r²SCAN, 9% for PBEsol, 6% for LDA and 4% for HSE06.", "A doped cell's stress-free phases are searched twice, the second time harder. So a lower form may remain.", "Another quasi-random arrangement of the dopants changed 36 energies between phases by 5% on average, and 27 meV per formula unit at most."], "energy_over_the_wurtzite_phase_meV_per_formula_unit": {"layered hexagonal (held flat)": {"r²SCAN+rVV10": 469.0, "r²SCAN": 473.1, "PBEsol": 442.1, "LDA": 460.7, "HSE06": 467.9, "methods_agree_on_the_sign": "yes"}, "zinc blende": {"r²SCAN+rVV10": 19.7, "r²SCAN": 20.0, "PBEsol": 17.4, "LDA": 16.8, "HSE06": 24.7, "methods_agree_on_the_sign": "yes"}}, "lowest_of_these": {"r²SCAN+rVV10": "wurtzite", "r²SCAN": "wurtzite", "PBEsol": "wurtzite", "LDA": "wurtzite", "HSE06": "wurtzite"}, "changes": {"from": "GaN, stress-free", "the layered hexagonal (held flat) phase's energy over the wurtzite phase's, in meV per formula unit": {"r²SCAN+rVV10": -21.2, "r²SCAN": -22.3, "PBEsol": -26.0, "LDA": -26.3, "HSE06": -21.8, "methods_agree_on_the_sign": "yes"}, "the zinc blende phase's energy over the wurtzite phase's, in meV per formula unit": {"r²SCAN+rVV10": 6.0, "r²SCAN": 6.0, "PBEsol": 5.8, "LDA": 6.0, "HSE06": 5.8, "methods_agree_on_the_sign": "yes"}, "the wurtzite phase's gap, in eV": {"r²SCAN+rVV10": -0.18, "r²SCAN": -0.17, "PBEsol": -0.17, "LDA": -0.21, "HSE06": -0.13, "methods_agree_on_the_sign": "yes"}, "the wurtzite phase's last filled and first empty levels, in eV": {"HSE06": [-0.09, -0.22]}}, "phases": {"wurtzite": {"search": "PET-MAD relaxed 51 starts, of which 51 kept this phase, and r²SCAN+rVV10 refined 2.", "r²SCAN+rVV10": {"a_A": 3.21, "c_A": 5.219, "c_over_a": 1.626, "mean_u": 0.3772, "least_and_most_buckling_of_a_column_A": [0.44, 0.69], "volume_per_cation_site_A3": 23.28, "by_element": {"Ga": {"coordination": 4.0, "bond_A": 1.95, "bader_charge_e": 1.66}, "La": {"coordination": 4.0, "bond_A": 2.312, "bader_charge_e": 1.85}, "N": {"coordination": 3.9, "bond_A": 1.952, "bader_charge_e": -1.67}}}, "r²SCAN": {"a_A": 3.217, "c_A": 5.23}, "PBEsol": {"a_A": 3.215, "c_A": 5.227}, "LDA": {"a_A": 3.185, "c_A": 5.182}, "gap_eV": {"r²SCAN+rVV10": 2.19, "r²SCAN": 2.19, "PBEsol": 1.72, "LDA": 1.92, "HSE06": 3.13}}, "layered hexagonal (held flat)": {"r²SCAN+rVV10": {"a_A": 3.339, "c_A": 4.762, "c_over_a": 1.426, "mean_u": 0.5, "least_and_most_buckling_of_a_column_A": [0.0, 0.0], "volume_per_cation_site_A3": 22.99, "by_element": {"Ga": {"coordination": 3.5, "bond_A": 1.942, "bader_charge_e": 1.69}, "La": {"coordination": 4.4, "bond_A": 2.309, "bader_charge_e": 1.83}, "N": {"coordination": 3.4, "bond_A": 1.943, "bader_charge_e": -1.7}}}, "r²SCAN": {"a_A": 3.338, "c_A": 4.818}, "PBEsol": {"a_A": 3.347, "c_A": 4.76}, "LDA": {"a_A": 3.318, "c_A": 4.711}, "gap_eV": {"r²SCAN+rVV10": 1.73, "r²SCAN": 1.72, "PBEsol": 1.28, "LDA": 1.52, "HSE06": 2.54}, "last_filled_and_first_empty_levels'_shifts_from_the_wurtzite_phase_eV": {"HSE06": [0.51, -0.08]}}, "rock salt": {"search": "PET-MAD relaxed 59 starts, of which 27 kept this phase, and r²SCAN+rVV10 refined 3.", "not_found": "In r²SCAN+rVV10 it distorted past our own limit of 0.40 Å rms. It ended 0.70 Å rms from that lattice's sites. That end lies at +759.7 meV per formula unit from the wurtzite phase."}, "zinc blende": {"search": "PET-MAD relaxed 51 starts, of which 51 kept this phase, and r²SCAN+rVV10 refined 2.", "r²SCAN+rVV10": {"a_A": 4.533, "volume_per_cation_site_A3": 23.29, "by_element": {"Ga": {"coordination": 4.0, "bond_A": 1.951, "bader_charge_e": 1.64}, "La": {"coordination": 4.0, "bond_A": 2.305, "bader_charge_e": 1.84}, "N": {"coordination": 3.9, "bond_A": 1.953, "bader_charge_e": -1.65}}}, "r²SCAN": {"a_A": 4.543}, "PBEsol": {"a_A": 4.54}, "LDA": {"a_A": 4.499}, "gap_eV": {"r²SCAN+rVV10": 2.09, "r²SCAN": 2.09, "PBEsol": 1.63, "LDA": 1.83, "HSE06": 2.99}, "last_filled_and_first_empty_levels'_shifts_from_the_wurtzite_phase_eV": {"HSE06": [-0.02, -0.16]}}}, "r²SCAN+rVV10_structure_of_the_wurtzite_phase": {"cell_A": [[9.629, 0.0, 0.0], [0.0, 11.119, 0.0], [0.0, 0.0, 10.438]], "fractional_positions": {"Ga": "0.9995 0.0019 0.0000; 0.1642 0.2528 0.9994; 0.0034 0.1679 0.2503; 0.1652 0.4201 0.2499; 0.9971 0.9983 0.4994; 0.1646 0.2595 0.4993; 0.0010 0.1666 0.7486; 0.1664 0.4179 0.7495; 0.9993 0.4999 0.9999; 0.1661 0.7469 0.0008; 0.0026 0.6677 0.2493; 0.1603 0.9127 0.2435; 0.9958 0.4992 0.4997; 0.1604 0.7441 0.4984; 0.0015 0.6653 0.7507; 0.1644 0.9147 0.7583; 0.3321 0.0012 0.0019; 0.5012 0.2504 0.0000; 0.3294 0.1752 0.2443; 0.4992 0.4101 0.2486; 0.5021 0.2582 0.4985; 0.3322 0.1694 0.7580; 0.4976 0.4152 0.7508; 0.3331 0.4998 0.9999; 0.4941 0.7508 0.9932; 0.3279 0.6681 0.2494; 0.4998 0.9189 0.2408; 0.3339 0.5010 0.4983; 0.5041 0.7446 0.5098; 0.3309 0.6655 0.7491; 0.5015 0.9181 0.7591; 0.6691 0.0017 0.9998; 0.8343 0.2483 0.9997; 0.6666 0.1655 0.2490; 0.8346 0.4082 0.2483; 0.6719 0.9962 0.4972; 0.8335 0.2467 0.4993; 0.6660 0.1665 0.7482; 0.8356 0.4134 0.7514; 0.6673 0.4934 0.9946; 0.8391 0.7539 0.9945; 0.8402 0.9230 0.2490; 0.6710 0.4950 0.5108; 0.8369 0.7517 0.5097; 0.6680 0.6657 0.7514; 0.8338 0.9194 0.7500", "La": "0.3363 0.0013 0.4953; 0.6651 0.6681 0.2531", "N": "0.0027 0.0061 0.1859; 0.1630 0.2560 0.1858; 0.0029 0.1662 0.4391; 0.1635 0.4238 0.4375; 0.0022 0.0000 0.6880; 0.1672 0.2510 0.6882; 0.0008 0.1670 0.9361; 0.1661 0.4182 0.9375; 0.9967 0.5006 0.1883; 0.1654 0.7465 0.1866; 0.9939 0.6627 0.4381; 0.1414 0.9014 0.4269; 0.9990 0.4994 0.6876; 0.1662 0.7503 0.6871; 0.0013 0.6647 0.9364; 0.1647 0.9145 0.9454; 0.3287 0.0049 0.1956; 0.5002 0.2461 0.1861; 0.3326 0.1986 0.4270; 0.5045 0.4233 0.4376; 0.3320 0.0006 0.7178; 0.4986 0.2490 0.6874; 0.3319 0.1695 0.9446; 0.4969 0.4154 0.9367; 0.3349 0.5002 0.1890; 0.4711 0.7621 0.1733; 0.3346 0.6681 0.4392; 0.5301 0.8959 0.4230; 0.3333 0.4996 0.6863; 0.4982 0.7518 0.6967; 0.3301 0.6644 0.9348; 0.5019 0.9194 0.9438; 0.6697 0.0003 0.1864; 0.8359 0.2438 0.1879; 0.6641 0.1649 0.4381; 0.8326 0.4123 0.4380; 0.6651 0.9996 0.6865; 0.8336 0.2480 0.6869; 0.6668 0.1674 0.9364; 0.8365 0.4137 0.9372; 0.6674 0.4723 0.1770; 0.8592 0.7658 0.1771; 0.6725 0.6615 0.4754; 0.8352 0.9156 0.4381; 0.6673 0.4957 0.6975; 0.8363 0.7520 0.6964; 0.6674 0.6660 0.9440; 0.8340 0.9205 0.9356"}}, "run_times": ["one phase's search with PET-MAD, and its r²SCAN+rVV10 relaxations in our DFT code, 3 runs (96 atoms): 131 to 653 s each on 4 vCPUs (AMD EPYC).", "one phase's search with PET-MAD, and its r²SCAN+rVV10 relaxations in our DFT code, 3 runs (96 atoms): 97 to 862 s each on 8 vCPUs (AMD EPYC).", "one route's r²SCAN+rVV10 relaxations and elastic bands in our DFT code, with starts and steps from PET-MAD (96 atoms): 1,109 s on 4 vCPUs (AMD EPYC).", "r²SCAN+rVV10 single points in our DFT code, with a search for lower electronic states and Bader charges (96 atoms): 409 s on 8 vCPUs (AMD EPYC).", "the phases, bands and saddle relaxed again in r²SCAN, in our DFT code, with steps from PET-MAD (96 atoms): 703 s on 4 vCPUs (AMD EPYC).", "r²SCAN single points in our DFT code, with a search for lower electronic states (96 atoms): 79 s on 8 vCPUs (AMD EPYC).", "the phases, bands and saddle relaxed again in PBEsol, in our DFT code, with steps from PET-MAD (96 atoms): 462 s on 4 vCPUs (AMD EPYC).", "PBEsol single points in our DFT code, with a search for lower electronic states (96 atoms): 71 s on 8 vCPUs (AMD EPYC).", "the phases, bands and saddle relaxed again in LDA, in our DFT code, with steps from PET-MAD (96 atoms): 511 s on 4 vCPUs (AMD EPYC).", "LDA single points in our DFT code, with a search for lower electronic states (96 atoms): 56 s on 8 vCPUs (AMD EPYC).", "HSE06 single points in our DFT code, with a search for lower electronic states (96 atoms): 42 s on one H100."]}